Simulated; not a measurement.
{"formula": "BaRh2SnAs", "space_group": "I4mm", "property": "orbital make-up of the electronic states", "method": {"name": "r²SCAN, with Löwdin's projections of the states", "program": "our DFT code", "known_error": "In our tests on 61 crystals, our DFT code and VASP agreed within 0.05 eV on a centre and 1 point on a share nine times in ten, but another choice of orbitals often changes a share by 10 to 60% of itself, and typically moves a centre by 0.1 eV, or by 0.3 for an early metal's d and 0.7 for a metal's p."}, "notes": ["Our DFT code projects the states on free atoms' orbitals, made orthogonal by Löwdin's method, and our own script averages over energy, so counts and shares are approximate.", "A shell's centre is the mean energy of the middle 80% of its filled states, over all its element's atoms, and its marks are the means around their 10% and 90% points. Its count includes its share of the bonds, so a formally empty shell has one too.", "Energies are from the Fermi level, and states are counted down to −12 eV, or −17 for Ba 5p, Sn 5s, Sn 5p, As 4s and As 4p. A shell may have gaps between its marks, so its centre is a mean and needn't be a level. Weight in a distant band can pull a mark far out, and the centre too.", "Densities of states are of both spins, and are converged to about 5%, except beside narrow peaks and in dips. Those at the Fermi level are averaged over about 0.1 eV, so beside a steep edge they take in its tail.", "The rest of the states lies in shells that aren't named, such as most elements' outer s, or in no orbital, as between the atoms. Most metals' empty p shells aren't projected on, so their neighbours' counts and shares take in part of that weight.", "The empty d shell of Ba is projected on for the shares, and not for the counts.", "The d shell of Ba is wide enough to take in part of the neighbours' states, so its weight at the Fermi level can be too high.", "These states are calculated without spin–orbit coupling, which would split Ba 5p and Sn 5p."], "structure": {"cell": {"a": 4.166, "c": 13.497}, "sites": [["Ba", "2a", 0, 0, 0], ["Rh", "4b", 0, 0.5, 0.2235], ["Sn", "2a", 0, 0, 0.3416], ["As", "2a", 0, 0, 0.6332]], "relaxed_in": "r²SCAN", "starting_structure": "a calculated one from the Open Quantum Materials Database"}, "values": {"filled_shells": {"Ba 5p": {"electrons_per_atom": 6.0, "centre_eV": -14.34, "lower_mark_eV": -14.7, "upper_mark_eV": -13.8}, "Rh 4d": {"electrons_per_atom": 8.4, "centre_eV": -2.93, "lower_mark_eV": -5.0, "upper_mark_eV": -1.5}, "Sn 5s": {"electrons_per_atom": 1.6, "centre_eV": -7.74, "lower_mark_eV": -8.6, "upper_mark_eV": -2.9}, "Sn 5p": {"electrons_per_atom": 3.0, "centre_eV": -2.86, "lower_mark_eV": -5.0, "upper_mark_eV": -0.8}, "As 4s": {"electrons_per_atom": 1.7, "centre_eV": -11.94, "lower_mark_eV": -12.7, "upper_mark_eV": -7.2}, "As 4p": {"electrons_per_atom": 3.8, "centre_eV": -4.21, "lower_mark_eV": -5.5, "upper_mark_eV": -1.3}}, "states_at_the_fermi_level_per_eV_per_atom": 0.43, "mean_states_per_eV_per_atom_in_ranges_from_the_fermi_level": {"−1.5 to 0 eV": 0.38, "−0.3 to 0 eV": 0.32, "0 to 0.3 eV": 0.53, "0 to 1.5 eV": 0.7}, "shares_at_the_fermi_level_percent": {"Rh 4d": 34, "Ba 5d": 25, "Sn 5p": 17, "As 4p": 12, "Sn 5s": 2, "As 4s": 1, "the rest": 9}, "states_at_the_fermi_level_per_eV_per_atom_of_its_element": {"Ba 5d": 0.54, "Rh 4d": 0.37, "Sn 5s": 0.037, "Sn 5p": 0.37, "As 4s": 0.022, "As 4p": 0.25}}, "ground_state": {"method": "r²SCAN", "program": "our DFT code", "energy_above_hull_meV_per_atom": 0, "magnetic_order": "none"}, "notes_on_the_results": {"notes": ["Within 1.5 eV of the Fermi level the density of states, per eV and atom and averaged over about 0.1 eV, is highest (1.05) at +0.50 eV. It stays above half of that from +0.18 to +1.38 eV. Within 1.5 eV of the Fermi level it is lowest (0.24) at −0.30 eV."]}, "run_times": {"this_property": ["Our DFT code, r²SCAN single point with density of states, 2 runs (5 atoms, 9×9×9 k-mesh, 17×17×17 k-mesh for the density of states): 28 to 29 s each on 16 vCPUs (AMD EPYC).", "Of these, the runs added for the analysis of the shells (methods run: r²SCAN) used 7.5 vCPU-minutes.", "Of these, the runs added for the analysis of the Fermi level (methods run: r²SCAN) used 7.7 vCPU-minutes.", "A calculation may also rest on runs that weren't added for it."]}}